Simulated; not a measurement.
{"formula": "Ca3ScAg4", "space_group": "P4/mmm", "property": "Bader charges", "method": {"name": "r²SCAN, with Bader's analysis of the density", "program": "our DFT code", "known_error": "In our tests on over 100 crystals, our DFT code's and VASP's mean charges of an element differed by 0.01 e in the median, and by about 0.3 e at most, in perchlorates, where our DFT code's match a calculation with all the electrons."}, "notes": ["Sites are numbered by element in the order of the structure's list, and are given only where an element's atoms differ by 0.05 e or more.", "A Bader charge is not an oxidation state: in a salt it's usually smaller, and in an alloy it also counts how the atoms share the space.", "Our own script averages the atoms' charges, and gives any maximum of the density on a bond between two like atoms of a non-metal or metalloid to those atoms.", "Electrons between the atoms, as in an electride, count as an atom's unless the density has a maximum there."], "values": {"mean_charges_e": {"Ca": 1.33, "Sc": 1.54, "Ag": -1.38}, "charges_of_unlike_sites_e": {"Ag1": -1.33, "Ag2": -1.43}, "mean_basin_volumes_Å3": {"Ca": 15.0, "Sc": 12.6, "Ag": 32.8}}, "structure": {"cell": {"a": 3.589, "c": 14.655}, "sites": [["Ca", "1a", 0, 0, 0], ["Ca", "2g", 0, 0, 0.2599], ["Sc", "1b", 0, 0, 0.5], ["Ag", "2h", 0.5, 0.5, 0.1284], ["Ag", "2h", 0.5, 0.5, 0.3975]], "relaxed_in": "r²SCAN", "starting_structure": "a calculated one from the Alexandria database"}, "ground_state": {"method": "r²SCAN", "program": "our DFT code", "energy_above_hull_meV_per_atom": 33, "magnetic_order": "none"}, "run_times": {"this_property": ["Our DFT code, r²SCAN single point with Bader charges (8 atoms, 484 k-points): 18 s on 4 vCPUs (AMD EPYC)."]}}